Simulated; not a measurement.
{"formula": "KNaZrCl6", "space_group": "P-31c", "property": "orbital make-up of the electronic states", "method": {"name": "r²SCAN+rVV10, with Löwdin's projections of the states", "program": "our DFT code", "known_error": "In our tests on 61 crystals, our DFT code and VASP agreed within 0.05 eV on a centre and 1 point on a share nine times in ten, but another choice of orbitals often changes a share by 10 to 60% of itself, and typically moves a centre by 0.1 eV, or by 0.3 for an early metal's d and 0.7 for a metal's p."}, "notes": ["Our DFT code projects the states on free atoms' orbitals, made orthogonal by Löwdin's method, and our own script averages over energy, so counts and shares are approximate.", "A shell's centre is the mean energy of the middle 80% of its filled states, over all its element's atoms, and its marks are the means around their 10% and 90% points. Its count includes its share of the bonds, so a formally empty shell has one too.", "Energies are from the valence-band top, and states are counted down to −17 eV. A shell may have gaps between its marks, so its centre is a mean and needn't be a level. Weight in a distant band can pull a mark far out, and the centre too.", "The shares of the highest filled and the lowest empty state are means over any states that are degenerate with them. Those within 0.3 eV can differ, since a flatter band nearby can outweigh that state.", "The rest of the states lies in shells that aren't named, such as most elements' outer s, or in no orbital, as between the atoms. Most metals' empty p shells aren't projected on, so their neighbours' counts and shares take in part of that weight.", "The remaining notes are on the crystal's structure and ground state.", "The gap of a halide in r²SCAN+rVV10 is typically 25 to 35% too narrow, by our tests."], "values": {"filled_shells": {"K 3p": {"electrons_per_atom": 6.0, "centre_eV": -10.84, "lower_mark_eV": -10.9, "upper_mark_eV": -10.8}, "Zr 4d": {"electrons_per_atom": 2.3, "centre_eV": null, "lower_mark_eV": null, "upper_mark_eV": -1.6}, "Cl 3p": {"electrons_per_atom": 5.5, "centre_eV": -1.09, "lower_mark_eV": -2.3, "upper_mark_eV": -0.1}}, "shares_within_0.3_eV_of_the_valence_band_top_percent": {"Cl 3p": 99, "the rest": 1}, "shares_within_0.3_eV_of_the_conduction_band_bottom_percent": {"Zr 4d": 78, "Cl 3p": 17, "the rest": 5}, "shares_of_the_highest_filled_state_percent": {"Cl 3p": 99}, "shares_of_the_lowest_empty_state_percent": {"Zr 4d": 78, "Cl 3p": 14, "the rest": 8}}, "structure": {"cell": {"a": 6.894, "c": 12.684}, "sites": [["K", "2b", 0, 0, 0], ["Na", "2c", "1/3", "2/3", 0.25], ["Zr", "2d", "2/3", "1/3", 0.25], ["Cl", "12i", 0.031, 0.3842, 0.6368]], "relaxed_in": "r²SCAN+rVV10", "starting_structure": "a calculated one from the Alexandria database"}, "ground_state": {"method": "r²SCAN+rVV10", "program": "our DFT code", "energy_above_hull_meV_per_atom": 17, "magnetic_order": "none"}, "notes_on_the_results": {"notes": ["Part of Zr 4d lies far down, among the s bands, which pull its lower mark down to −11.4 eV, and can pull its centre too, which comes out at −2.81 eV, so neither is given as a value.", "The highest energy at which K 3p holds most of the states is −10.82 eV, and the next band begins 8.15 eV above that."]}, "run_times": {"this_property": ["Our DFT code, r²SCAN+rVV10 single point with density of states (18 atoms, 75 k-points, 500-point k-mesh for the density of states): 40 s on 16 vCPUs (Intel Xeon)."]}}